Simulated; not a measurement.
{"formula": "Hg3ZrSe2Cl6", "space_group": "P2_1/c", "property": "phonon spectrum", "method": {"name": "harmonic phonons by finite displacements in r²SCAN+rVV10", "program": "The DFT code for the forces and phonopy 4.13 for the interpolation, with our own scripts for the force constants and sums", "known_error": "In our tests of r²SCAN on insulators without moments, the highest optical frequency at Γ, without any longitudinal shift, was typically 1.3% from the measured one (91 crystals) and the entropy at 298 K 1.2% (62), with nine in ten within about 6 and 4%, but one soft polar mode was 30% too low."}, "notes": ["The force constants are from frozen waves at 8 distinct wavevectors, on a superlattice that is at least 13 Å across.", "The LO–TO splitting is from Born charges and ε∞ found by perturbation theory with r²SCAN.", "The optical frequencies at Γ are without the shift of the longitudinal modes.", "The sums over the modes are given whether or not the crystal survives to each temperature, and leave out anharmonicity and thermal expansion.", "An instability between the calculated wavevectors could be missed, as could a weak one to a uniform strain.", "The Debye temperature is that of a Debye spectrum with the same mean frequency, and can lie far from the usual one, which rests on the sound waves.", "The dispersion's lines are in the reciprocal axes of the conventional cell, and run from Γ up to the wave that doubles the primitive cell. A point with * is interpolated, which is least sure for the lowest branches, and can make a real mode imaginary. At ζ = 0 the longitudinal modes have their shift for that direction.", "Wavevectors q are in the reciprocal axes of the conventional cell.", "The values leave out spin–orbit coupling.", "The remaining notes are on the crystal's structure and ground state.", "The gap of a halide in r²SCAN+rVV10 is typically 25 to 35% too narrow, by our tests."], "values": {"has_imaginary_modes": false, "highest_frequency_cm-1": 333, "optical_frequencies_at_gamma_cm-1": [26, 27, 27, 30, 32, 32, 34, 39, 44, 49, 53, 55, 57, 57, 60, 62, 66, 67, 67, 69, 70, 76, 78, 83, 87, 90, 91, 92, 95, 97, 99, 123, 124, 134, 137, 146, 148, 149, 150, 153, 155, 156, 158, 159, 160, 163, 174, 179, 187, 189, 189, 222, 223, 229, 230, 232, 232, 246, 250, 253, 256, 272, 273, 278, 279, 286, 313, 323, 325], "highest_longitudinal_frequency_at_gamma_cm-1": 333, "frequencies_at_zone_boundary_cm-1": {"q = (1/2, 1/2, 1/2)": [16, 16, 22, 22, 29, 29, 32, 32, 46, 46, 47, 47, 51, 51, 57, 57, 61, 61, 62, 62, 66, 66, 71, 71, 73, 73, 80, 80, 85, 85, 95, 95, 100, 100, 120, 120, 139, 139, 141, 141, 152, 152, 155, 155, 160, 160, 160, 160, 170, 170, 185, 185, 192, 192, 224, 224, 228, 228, 230, 230, 248, 248, 262, 262, 274, 274, 286, 286, 293, 293, 323, 323], "q = (0, 0, 1/2)": [16, 16, 19, 19, 29, 29, 33, 33, 35, 35, 37, 37, 46, 46, 59, 59, 60, 60, 64, 64, 69, 69, 70, 70, 79, 79, 84, 84, 91, 91, 93, 93, 98, 98, 124, 124, 136, 136, 147, 147, 150, 150, 156, 156, 158, 158, 161, 161, 169, 169, 183, 183, 188, 188, 223, 223, 230, 230, 233, 233, 249, 249, 253, 253, 277, 277, 280, 280, 313, 313, 324, 324], "q = (0, 1/2, 1/2)": [22, 22, 23, 23, 29, 29, 34, 34, 41, 41, 47, 47, 50, 50, 55, 55, 56, 56, 59, 59, 66, 66, 67, 67, 79, 79, 83, 83, 92, 92, 95, 95, 100, 100, 124, 124, 139, 139, 147, 147, 148, 148, 155, 155, 158, 158, 160, 160, 172, 172, 186, 186, 191, 191, 224, 224, 228, 228, 230, 230, 245, 245, 253, 253, 276, 276, 283, 283, 313, 313, 324, 324], "q = (0, 1/2, 0)": [22, 22, 26, 26, 30, 30, 34, 34, 35, 35, 44, 44, 50, 50, 53, 53, 58, 58, 60, 60, 68, 68, 69, 69, 79, 79, 81, 81, 91, 91, 96, 96, 100, 100, 124, 124, 139, 139, 146, 146, 149, 149, 154, 154, 157, 157, 160, 160, 174, 174, 184, 184, 191, 191, 224, 224, 228, 228, 230, 230, 246, 246, 250, 250, 279, 279, 290, 290, 306, 306, 324, 324], "q = (1/2, 1/2, 0)": [22, 22, 24, 24, 31, 31, 34, 34, 36, 36, 47, 47, 52, 52, 56, 56, 60, 60, 65, 65, 67, 67, 71, 71, 74, 74, 78, 78, 85, 85, 95, 95, 100, 100, 119, 119, 139, 139, 141, 141, 153, 153, 155, 155, 158, 158, 162, 162, 172, 172, 183, 183, 191, 191, 225, 225, 228, 228, 229, 229, 249, 249, 259, 259, 278, 278, 286, 286, 292, 292, 323, 323], "q = (1/2, 0, 0)": [23, 23, 23, 25, 29, 30, 30, 31, 34, 35, 46, 50, 51, 55, 56, 57, 64, 64, 64, 65, 71, 72, 73, 74, 76, 77, 80, 85, 87, 91, 94, 94, 101, 105, 121, 123, 136, 137, 141, 142, 151, 153, 153, 154, 157, 157, 160, 162, 165, 172, 180, 187, 188, 190, 222, 223, 229, 229, 231, 232, 244, 251, 254, 259, 274, 279, 281, 290, 293, 322, 324, 330], "q = (1/2, 0, 1/2)": [23, 23, 26, 26, 29, 29, 32, 32, 34, 34, 39, 39, 56, 56, 58, 58, 63, 63, 67, 67, 70, 70, 74, 74, 76, 76, 85, 85, 86, 86, 94, 94, 102, 102, 122, 122, 136, 136, 142, 142, 153, 153, 154, 154, 156, 156, 160, 160, 169, 169, 185, 185, 188, 188, 223, 223, 230, 230, 230, 230, 248, 248, 254, 254, 278, 278, 285, 285, 310, 310, 323, 323]}, "dispersion_cm-1": {"(ζ, 0, 0)": {"ζ = 0": [0, 0, 0, 26, 27, 27, 30, 32, 32, 34, 39, 44, 53, 54, 55, 57, 57, 62, 66, 67, 67, 67, 70, 71, 76, 78, 83, 90, 90, 91, 92, 95, 97, 107, 123, 124, 134, 137, 146, 148, 150, 153, 155, 155, 158, 159, 160, 161, 163, 174, 179, 187, 189, 189, 223, 223, 229, 230, 232, 232, 246, 250, 253, 256, 272, 274, 278, 283, 313, 323, 325, 333], "ζ = 1/4*": [16, 18, 25, 25, 26, 28, 29, 32, 32, 35, 42, 47, 53, 56, 56, 58, 58, 60, 65, 66, 69, 71, 71, 71, 76, 79, 81, 88, 88, 91, 94, 94, 99, 106, 122, 122, 135, 136, 145, 146, 151, 151, 155, 155, 157, 159, 159, 161, 164, 173, 180, 187, 188, 190, 223, 223, 229, 229, 232, 232, 245, 252, 254, 255, 276, 276, 282, 285, 301, 323, 324, 331], "ζ = 1/2": [23, 23, 23, 25, 29, 30, 30, 31, 34, 35, 46, 50, 51, 55, 56, 57, 64, 64, 64, 65, 71, 72, 73, 74, 76, 77, 80, 85, 87, 91, 94, 94, 101, 105, 121, 123, 136, 137, 141, 142, 151, 153, 153, 154, 157, 157, 160, 162, 165, 172, 180, 187, 188, 190, 222, 223, 229, 229, 231, 232, 244, 251, 254, 259, 274, 279, 281, 290, 293, 322, 324, 330]}, "(0, ζ, 0)": {"ζ = 0": [0, 0, 0, 26, 27, 27, 30, 32, 32, 34, 39, 46, 49, 53, 55, 57, 58, 60, 66, 66, 67, 69, 69, 76, 76, 78, 83, 87, 90, 92, 92, 95, 98, 99, 123, 125, 137, 140, 146, 148, 149, 150, 153, 155, 156, 158, 159, 162, 163, 175, 179, 187, 189, 189, 222, 223, 229, 230, 232, 236, 246, 250, 253, 256, 273, 274, 279, 286, 311, 316, 323, 325], "ζ = 1/4*": [13, 19, 23, 25, 28, 30, 31, 34, 34, 36, 38, 43, 48, 49, 53, 58, 59, 59, 62, 65, 67, 68, 71, 72, 77, 79, 81, 85, 91, 91, 94, 96, 98, 99, 124, 124, 138, 139, 147, 147, 148, 149, 154, 154, 157, 157, 159, 161, 167, 178, 179, 186, 188, 192, 223, 224, 228, 229, 231, 234, 246, 248, 251, 252, 276, 279, 282, 293, 303, 313, 323, 324], "ζ = 1/2": [22, 22, 26, 26, 30, 30, 34, 34, 35, 35, 44, 44, 50, 50, 53, 53, 58, 58, 60, 60, 68, 68, 69, 69, 79, 79, 81, 81, 91, 91, 96, 96, 100, 100, 124, 124, 139, 139, 146, 146, 149, 149, 154, 154, 157, 157, 160, 160, 174, 174, 184, 184, 191, 191, 224, 224, 228, 228, 230, 230, 246, 246, 250, 250, 279, 279, 290, 290, 306, 306, 324, 324]}, "(0, 0, ζ)": {"ζ = 0": [0, 0, 0, 26, 27, 27, 30, 32, 32, 34, 39, 44, 49, 53, 55, 57, 59, 62, 66, 66, 67, 67, 71, 74, 76, 78, 83, 87, 90, 91, 92, 95, 97, 99, 124, 125, 134, 137, 146, 148, 150, 150, 153, 155, 158, 159, 160, 163, 163, 174, 179, 187, 189, 189, 222, 223, 229, 230, 232, 235, 246, 250, 253, 256, 272, 275, 278, 284, 313, 315, 323, 325], "ζ = 1/4*": [9, 9, 18, 24, 24, 29, 31, 31, 33, 34, 39, 44, 48, 48, 57, 59, 60, 61, 63, 66, 68, 68, 70, 72, 78, 79, 83, 86, 90, 91, 92, 94, 97, 99, 124, 124, 135, 136, 146, 148, 149, 150, 154, 156, 158, 158, 160, 162, 165, 172, 181, 186, 188, 189, 223, 223, 229, 231, 232, 235, 247, 250, 253, 254, 275, 276, 278, 283, 313, 314, 324, 324], "ζ = 1/2": [16, 16, 19, 19, 29, 29, 33, 33, 35, 35, 37, 37, 46, 46, 59, 59, 60, 60, 64, 64, 69, 69, 70, 70, 79, 79, 84, 84, 91, 91, 93, 93, 98, 98, 124, 124, 136, 136, 147, 147, 150, 150, 156, 156, 158, 158, 161, 161, 169, 169, 183, 183, 188, 188, 223, 223, 230, 230, 233, 233, 249, 249, 253, 253, 277, 277, 280, 280, 313, 313, 324, 324]}}, "density_of_states": {"bin_width_cm-1": 20, "percent_of_modes": [1, 13, 9, 13, 9, 1, 5, 12, 5, 5, 0, 8, 6, 2, 4, 2, 3]}, "mean_frequency_cm-1": 137, "mean_frequency_by_element_cm-1": {"Hg": 71, "Zr": 174, "Se": 169, "Cl": 154}, "debye_temperature_of_the_mean_frequency_K": 264, "widest_gap_cm-1": 30, "branch_groups": [{"branches": 34, "range_cm-1": [0, 107], "kinetic_energy_percent": {"Hg": 46, "Cl": 42}}, {"branches": 2, "range_cm-1": [119, 125], "kinetic_energy_percent": {"Cl": 95}}, {"branches": 18, "range_cm-1": [134, 192], "kinetic_energy_percent": {"Cl": 57, "Se": 32}}, {"branches": 6, "range_cm-1": [222, 236], "kinetic_energy_percent": {"Se": 61, "Hg": 36}}, {"branches": 4, "range_cm-1": [243, 262], "kinetic_energy_percent": {"Cl": 96}}, {"branches": 8, "range_cm-1": [272, 333], "kinetic_energy_percent": {"Cl": 70, "Zr": 29}}], "zero_point_energy_meV_per_atom": 25.6, "vibrational_free_energy_meV_per_atom": {"50 K": 24, "100 K": 16, "200 K": -11, "298 K": -49, "600 K": -211, "1000 K": -485}, "vibrational_entropy_J_per_K_mol_atoms": {"50 K": 8.8, "100 K": 18.8, "200 K": 32.9, "298 K": 42.2, "600 K": 59.2, "1000 K": 71.8}, "isochoric_heat_capacity_J_per_K_mol_atoms": {"50 K": 11.0, "100 K": 17.8, "200 K": 22.5, "298 K": 23.7, "600 K": 24.6, "1000 K": 24.8}, "isochoric_specific_heat_at_298_K_J_per_g_K": 0.268, "mean_on_site_force_constant_N_per_m": {"Hg": 107, "Zr": 216, "Se": 153, "Cl": 65}, "rms_displacement_along_one_axis_at_298_K_Å": {"Hg": 0.167, "Zr": 0.124, "Se": 0.146, "Cl": 0.17}, "rms_displacement_along_one_axis_at_0_K_Å": {"Hg": 0.045, "Zr": 0.042, "Se": 0.046, "Cl": 0.067}, "rms_displacement_by_axis_at_298_K_Å": {"Hg": {"a": 0.2, "b": 0.146, "c": 0.149}, "Zr": {"a": 0.114, "b": 0.132, "c": 0.125}, "Se": {"a": 0.15, "b": 0.144, "c": 0.145}, "Cl": {"a": 0.166, "b": 0.177, "c": 0.166}}}, "structure": {"cell": {"a": 6.549, "b": 7.509, "c": 13.154, "beta": 92.37}, "sites": [["Hg", "2a", 0, 0, 0], ["Hg", "4e", 0.0039, 0.1984, 0.264], ["Zr", "2d", 0.5, 0, 0.5], ["Se", "4e", 0.1885, 0.5394, 0.6699], ["Cl", "4e", 0.1784, 0.6468, 0.9411], ["Cl", "4e", 0.3508, 0.0564, 0.6666], ["Cl", "4e", 0.3637, 0.2148, 0.9319]], "relaxed_in": "r²SCAN+rVV10", "starting_structure": "a measured one from the Crystallography Open Database"}, "ground_state": {"method": "r²SCAN+rVV10", "program": "dft", "energy_above_hull_meV_per_atom": 0, "magnetic_order": "none"}, "notes_on_the_results": {"notes": ["The zone's boundary is listed only where a wave doubles the cell. The softest mode there has 65% of its kinetic energy on Hg, 18% on Se and 13% on Cl. Hg moves furthest."]}, "run_times": {"this_property": ["r²SCAN+rVV10 single point, 173 runs: from 12 s (24 atoms, 32 k-points) to 2.2 min (48 atoms, 16 k-points) on 16 vCPUs, summing to 1.7 h.", "r²SCAN DFPT permittivity and Born charges with their ground state (24 atoms, 18 k-points, further k-points of its own for the field's response): 1.7 min on 4 vCPUs (Intel Xeon 6975P-C).", "phonopy, phonon spectrum and thermal properties from given force constants (24 atoms): 5 s on 4 vCPUs (AMD EPYC).", "phonopy, phonon density of states from given force constants (24 atoms): 3 s on 4 vCPUs (AMD EPYC).", "phonopy, phonon dispersion from given force constants (24 atoms): 3 s on 4 vCPUs (AMD EPYC).", "Together these used 27 vCPU-hours."]}}